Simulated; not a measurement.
{"material": "amorphous Ti₀.₉Y₀.₁O₁.₁₉N₀.₅₁ on SiGe₃", "family": "amorphous insulators on silicon, germanium and other cubic channels", "design": {"channel": "SiGe3", "host": "Ti", "guest": "Y", "share": 0.1, "nitrogen": 0.3}, "what": "one cell of amorphous Ti₀.₉Y₀.₁O₁.₁₉N₀.₅₁", "formula": "Ti36Y4N20O48", "method": "Quenched from the melt with the learned potential PET-MAD, which also gave the vibrations, and relaxed with its cell in r²SCAN (our DFT code). The gap with vibrations is from one snapshot, so its difference from the gap at rest is noisy. A gap is at Γ. It passes over one filled level for every 20 anions, and up to as many empty ones that are spread over fewer than ten atoms. The number of empty levels that are passed over is 0 in r²SCAN, 0 in HSE06, and in dielectric-dependent PBE0 0 at rest and 2 in the snapshot. So those four gaps may not all end on the same level. With no empty level passed over in each, and the same filled ones, the gaps would be 2.39, 3.28, 3.41 and 3.19 eV. Our DFT code is version 0.2.0, and VASP is version 6.6.1, in our patched build r10. PET-MAD gives forces in two ways, as the gradient of its energy and by a quicker direct prediction, which needn't agree with it. This cell was quenched with the gradient, and the glasses in the method's own check against measurements with the direct forces. The optical permittivity is from r²SCAN in VASP.", "check_against_measurements": {"summary": "This method failed its check, against internal photoemission from one group on 12 channels and photoemission from seven groups on silicon. Between channels, a change in the insulator's conduction edge over the channel's valence edge was 0.68 eV off (root mean square), where 0.5 was allowed and predicting no change gives 0.70. A change of insulator was 0.69 eV off for electrons, against 0.64, and 0.87 for holes, against 0.92. Without silica, both were about twice as far off as predicting no change. Against internal photoemission, the conduction edges of insulators other than silica lay 0.5 eV too low on silicon, on average, and 0.5 eV too high on germanium. Barriers for holes were 0.7 eV too high on average, and Al₂O₃'s and HfO₂'s on silicon 0.9 to 2.3 eV too high. Nine of the alloy channels weren't compared, SiGe among them. The channel's gap, which the barrier for electrons subtracts, is unchecked, as are the density, the permittivity and the bonds.", "properties": {}}, "caveats": ["By our own rule, a cell is partly crystallised if its cations' strongest Bragg peak is over half a perfect crystal's. Glassy ones have 0.15 to 0.4 of it, and some lie between.", "The hybrid's gaps of these glasses can miss those of real films by about 2 eV either way. Silica's is 9.9 eV against a measured 8.9 (Afanas'ev and Stesmans, 2000)."], "quench_ps": 13.8, "partly_crystallised": false, "density_g_cm3": 3.652, "optical_permittivity_zz": 5.815, "gap_ev": {"r2scan": 2.39, "hse06": 3.283, "dielectric_dependent_pbe0": 3.41, "dielectric_dependent_pbe0_with_vibrations": 3.425}, "cations": {"Ti": {"anions_around": 5.333, "median_bond_angstrom": 1.939}, "Y": {"anions_around": 7.0, "median_bond_angstrom": 2.338}}, "largest_force_left_ev_angstrom": 0.047, "structure_from_learned_potential": {"lattice_angstrom": [[11.252, 0.0, 0.0], [0.0, 11.252, 0.0], [0.0, 0.0, 11.252]], "sites_fractional": [["Ti", 0.8442, 0.3363, 0.7375], ["O", 0.4923, 0.0634, 0.9114], ["O", 0.4137, 0.2878, 0.9147], ["Ti", 0.2129, 0.7921, 0.8734], ["Y", 0.4697, 0.1367, 0.2604], ["O", 0.6631, 0.1171, 0.2669], ["N", 0.2757, 0.687, 0.7557], ["Ti", 0.5751, 0.7534, 0.5304], ["O", 0.6243, 0.5814, 0.4882], ["O", 0.8223, 0.7352, 0.805], ["N", 0.6517, 0.8169, 0.9983], ["O", 0.5183, 0.8713, 0.8257], ["O", 0.8686, 0.5676, 0.3599], ["N", 0.441, 0.8812, 0.6], ["Ti", 0.4596, 0.0221, 0.7418], ["Ti", 0.0176, 0.2203, 0.2303], ["Ti", 0.6907, 0.9543, 0.3463], ["O", 0.9041, 0.5051, 0.813], ["Ti", 0.3174, 0.5978, 0.3967], ["Ti", 0.0146, 0.6121, 0.4803], ["O", 0.8211, 0.3248, 0.9203], ["Ti", 0.2479, 0.3613, 0.202], ["Ti", 0.6084, 0.6626, 0.0696], ["Y", 0.6585, 0.1824, 0.8806], ["O", 0.1755, 0.6685, 0.4509], ["O", 0.7557, 0.9588, 0.8174], ["O", 0.7514, 0.0947, 0.0355], ["Ti", 0.3575, 0.3034, 0.7515], ["N", 0.7049, 0.7825, 0.4111], ["O", 0.8907, 0.67, 0.5865], ["N", 0.215, 0.114, 0.9337], ["N", 0.8, 0.9936, 0.4624], ["Ti", 0.38, 0.9719, 0.4695], ["Ti", 0.2762, 0.5391, 0.6958], ["N", 0.9885, 0.8163, 0.4203], ["Ti", 0.0908, 0.3915, 0.5894], ["N", 0.4464, 0.7029, 0.4079], ["N", 0.3401, 0.1409, 0.7209], ["N", 0.8074, 0.9224, 0.2236], ["Ti", 0.4138, 0.7791, 0.7273], ["Ti", 0.2005, 0.0471, 0.7489], ["N", 0.3471, 0.1351, 0.4306], ["Ti", 0.8506, 0.8378, 0.5237], ["Ti", 0.4126, 0.8075, 0.2869], ["Ti", 0.1422, 0.7839, 0.3227], ["Ti", 0.915, 0.8918, 0.8204], ["O", 0.0637, 0.8842, 0.2175], ["Ti", 0.9649, 0.5081, 0.2247], ["N", 0.4135, 0.4821, 0.7912], ["N", 0.0833, 0.559, 0.6407], ["Ti", 0.3794, 0.3087, 0.4604], ["Ti", 0.7342, 0.2111, 0.1542], ["Ti", 0.3164, 0.6386, 0.0798], ["O", 0.0535, 0.6432, 0.2461], ["Ti", 0.1748, 0.1414, 0.4458], ["O", 0.1801, 0.6586, 0.9952], ["O", 0.2694, 0.8919, 0.3707], ["O", 0.6196, 0.2831, 0.0782], ["O", 0.0155, 0.1273, 0.1053], ["O", 0.3473, 0.2408, 0.1359], ["N", 0.5043, 0.9483, 0.3619], ["O", 0.0772, 0.3848, 0.1887], ["O", 0.2826, 0.4784, 0.0999], ["O", 0.3651, 0.7817, 0.9692], ["N", 0.9073, 0.5545, 0.0813], ["O", 0.6753, 0.5502, 0.9571], ["N", 0.2885, 0.916, 0.7838], ["O", 0.7589, 0.4109, 0.6351], ["O", 0.014, 0.1009, 0.3589], ["O", 0.4175, 0.0096, 0.1052], ["Ti", 0.0784, 0.0269, 0.9851], ["N", 0.5612, 0.6859, 0.696], ["O", 0.3077, 0.4346, 0.3386], ["Y", 0.0189, 0.7406, 0.0691], ["Y", 0.5756, 0.4764, 0.6486], ["O", 0.6639, 0.6116, 0.2092], ["O", 0.1972, 0.2881, 0.5104], ["O", 0.9833, 0.3041, 0.6581], ["O", 0.1529, 0.887, 0.0052], ["O", 0.6135, 0.3671, 0.8193], ["O", 0.2134, 0.3778, 0.7225], ["O", 0.0389, 0.4557, 0.443], ["O", 0.4988, 0.3033, 0.3658], ["O", 0.4709, 0.575, 0.0274], ["O", 0.7998, 0.1759, 0.731], ["O", 0.8646, 0.295, 0.222], ["Ti", 0.716, 0.6244, 0.3625], ["Ti", 0.9463, 0.95, 0.3209], ["O", 0.4939, 0.7783, 0.1473], ["N", 0.9194, 0.9005, 0.9924], ["O", 0.1669, 0.0454, 0.5773], ["N", 0.2821, 0.6959, 0.24], ["Ti", 0.8237, 0.4819, 0.9575], ["O", 0.9111, 0.9185, 0.6532], ["Ti", 0.7471, 0.0349, 0.6535], ["Ti", 0.5027, 0.436, 0.9183], ["Ti", 0.9611, 0.6368, 0.7337], ["Ti", 0.3588, 0.1446, 0.9981], ["N", 0.5954, 0.0838, 0.6784], ["O", 0.6911, 0.8561, 0.6276], ["O", 0.3477, 0.5266, 0.5492], ["O", 0.0381, 0.0149, 0.8215], ["Ti", 0.7745, 0.931, 0.0563], ["O", 0.0418, 0.7565, 0.8223], ["O", 0.1776, 0.2209, 0.285], ["Ti", 0.6702, 0.7936, 0.7853], ["Ti", 0.4837, 0.8909, 0.0021], ["O", 0.4497, 0.3231, 0.6097]]}, "structure_after_r2scan": {"lattice_angstrom": [[11.378, 0.007, -0.186], [0.007, 11.098, -0.18], [-0.186, -0.18, 11.266]], "sites_fractional": [["Ti", 0.8526, 0.3323, 0.7335], ["O", 0.4995, 0.0764, 0.9141], ["O", 0.4025, 0.3006, 0.9208], ["Ti", 0.2141, 0.7932, 0.8723], ["Y", 0.4658, 0.1367, 0.2671], ["O", 0.6558, 0.1159, 0.2664], ["N", 0.2717, 0.6935, 0.7445], ["Ti", 0.576, 0.7526, 0.5339], ["O", 0.6285, 0.5813, 0.4935], ["O", 0.8209, 0.7337, 0.8026], ["N", 0.6515, 0.8179, 0.002], ["O", 0.5197, 0.8765, 0.8292], ["O", 0.8682, 0.57, 0.3548], ["N", 0.4415, 0.8758, 0.6015], ["Ti", 0.4627, 0.0273, 0.7482], ["Ti", 0.0165, 0.2199, 0.2324], ["Ti", 0.6902, 0.9544, 0.3468], ["O", 0.9078, 0.5059, 0.8088], ["Ti", 0.3202, 0.5937, 0.4004], ["Ti", 0.0153, 0.6151, 0.476], ["O", 0.8232, 0.3282, 0.9106], ["Ti", 0.2405, 0.3577, 0.1994], ["Ti", 0.6078, 0.6614, 0.0723], ["Y", 0.6729, 0.1808, 0.8811], ["O", 0.1791, 0.6684, 0.4483], ["O", 0.7559, 0.9599, 0.823], ["O", 0.757, 0.097, 0.0426], ["Ti", 0.3558, 0.306, 0.7546], ["N", 0.7051, 0.782, 0.4114], ["O", 0.8911, 0.6716, 0.58], ["N", 0.2146, 0.121, 0.9371], ["N", 0.7881, 0.9988, 0.4714], ["Ti", 0.3862, 0.972, 0.4718], ["Ti", 0.2803, 0.54, 0.6949], ["N", 0.9863, 0.8163, 0.4221], ["Ti", 0.0891, 0.3936, 0.5841], ["N", 0.4496, 0.6983, 0.4031], ["N", 0.3396, 0.1412, 0.7226], ["N", 0.8089, 0.9218, 0.2275], ["Ti", 0.4151, 0.7794, 0.729], ["Ti", 0.2004, 0.0507, 0.7528], ["N", 0.345, 0.1341, 0.434], ["Ti", 0.8522, 0.8379, 0.5209], ["Ti", 0.4143, 0.8048, 0.2856], ["Ti", 0.1527, 0.7778, 0.3205], ["Ti", 0.9137, 0.8932, 0.8239], ["O", 0.0658, 0.8772, 0.2186], ["Ti", 0.9603, 0.5053, 0.2215], ["N", 0.415, 0.4894, 0.7914], ["N", 0.0825, 0.5632, 0.6361], ["Ti", 0.3743, 0.3105, 0.4649], ["Ti", 0.7306, 0.2135, 0.162], ["Ti", 0.3147, 0.6304, 0.0753], ["O", 0.0542, 0.6367, 0.244], ["Ti", 0.1732, 0.1382, 0.4481], ["O", 0.1826, 0.6557, 0.9839], ["O", 0.2737, 0.8903, 0.3735], ["O", 0.6276, 0.2908, 0.0758], ["O", 0.0124, 0.124, 0.1059], ["O", 0.3482, 0.2415, 0.1398], ["N", 0.5057, 0.9477, 0.3654], ["O", 0.0724, 0.3809, 0.1835], ["O", 0.2746, 0.4753, 0.0974], ["O", 0.3692, 0.7763, 0.9607], ["N", 0.9035, 0.5552, 0.0763], ["O", 0.6685, 0.552, 0.9513], ["N", 0.2887, 0.9201, 0.7876], ["O", 0.7546, 0.4036, 0.641], ["O", 0.0152, 0.1002, 0.3599], ["O", 0.4183, 0.0124, 0.1008], ["Ti", 0.0857, 0.0308, 0.9866], ["N", 0.5602, 0.6851, 0.6981], ["O", 0.3018, 0.4338, 0.3358], ["Y", 0.0256, 0.7351, 0.0661], ["Y", 0.5753, 0.4723, 0.6492], ["O", 0.6627, 0.6071, 0.2101], ["O", 0.1966, 0.2916, 0.5069], ["O", 0.9844, 0.3026, 0.6469], ["O", 0.1567, 0.8875, 0.0077], ["O", 0.6029, 0.3566, 0.8192], ["O", 0.2135, 0.3815, 0.7218], ["O", 0.0366, 0.4552, 0.4367], ["O", 0.4929, 0.3058, 0.3732], ["O", 0.4705, 0.5691, 0.037], ["O", 0.8059, 0.1707, 0.73], ["O", 0.8647, 0.2966, 0.2265], ["Ti", 0.7153, 0.6211, 0.3655], ["Ti", 0.9526, 0.9439, 0.3168], ["O", 0.4949, 0.7808, 0.1469], ["N", 0.9196, 0.8944, 0.9943], ["O", 0.1616, 0.0518, 0.5801], ["N", 0.2794, 0.6989, 0.2332], ["Ti", 0.8208, 0.4885, 0.9469], ["O", 0.9041, 0.9197, 0.6563], ["Ti", 0.7445, 0.0323, 0.6507], ["Ti", 0.5049, 0.438, 0.9193], ["Ti", 0.9611, 0.6375, 0.729], ["Ti", 0.3626, 0.1514, 0.9969], ["N", 0.5939, 0.0839, 0.6808], ["O", 0.6892, 0.8526, 0.6301], ["O", 0.3517, 0.5235, 0.5475], ["O", 0.039, 0.014, 0.8256], ["Ti", 0.7784, 0.9309, 0.0586], ["O", 0.0418, 0.7583, 0.8194], ["O", 0.1769, 0.2192, 0.2833], ["Ti", 0.6704, 0.7949, 0.7879], ["Ti", 0.4842, 0.8907, 0.0022], ["O", 0.4454, 0.321, 0.6141]]}, "run_times": ["r²SCAN and HSE06 on the channel's crystal in our DFT code (8 atoms): 227 s on 16 vCPUs (AMD EPYC).", "melt and quench of the insulator on the channel with PET-MAD, 10 runs (234 atoms): 623 to 1,504 s each on 16 vCPUs (AMD EPYC, Intel Xeon).", "r²SCAN relaxation of the stack in our DFT code, 10 runs (234 atoms): 295 to 646 s each on 16 vCPUs (Intel Xeon).", "melt, quench and vibrations of the glass with PET-MAD, on its energy's gradient, 6 runs (108 atoms): 2,384 to 2,624 s each on 4 vCPUs (Intel Xeon).", "r²SCAN relaxation of the glass in our DFT code, 6 runs (108 atoms): 149 to 499 s each on 16 vCPUs (AMD EPYC).", "levels of the glass in our DFT code, once with HSE06 and twice with dielectric-dependent PBE0, 6 runs (108 atoms): 331 to 683 s each on 16 vCPUs (AMD EPYC, Intel Xeon)."]}